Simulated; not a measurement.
{"formula": "Ba8NSe3S3", "space_group": "R-3m", "property": "Bader charges", "method": {"name": "r²SCAN+rVV10, with Bader's analysis of the density", "program": "our DFT code", "known_error": "In our tests on over 100 crystals, our DFT code's and VASP's mean charges of an element differed by 0.01 e in the median, and by about 0.3 e at most, in perchlorates, where our DFT code's match a calculation with all the electrons."}, "notes": ["Sites are numbered by element in the order of the structure's list, and are given only where an element's atoms differ by 0.05 e or more.", "A Bader charge is not an oxidation state: in a salt it's usually smaller, and in an alloy it also counts how the atoms share the space.", "Our own script averages the atoms' charges, and gives any maximum of the density on a bond between two like atoms of a non-metal or metalloid to those atoms.", "Electrons between the atoms, as in an electride, count as an atom's unless the density has a maximum there.", "The remaining notes are on the crystal's structure and ground state.", "r²SCAN+rVV10 can give a metal moments that are too large, or that the real one lacks, and can choose the wrong order."], "caution": "The crystal's structure or ground state is in some doubt; see the notes after the results.", "structure": {"cell": {"a": 9.058, "c": 22.433}, "sites": [["Ba", "6c", 0, 0, 0.2528], ["Ba", "18h", 0.1517, 0.8483, 0.0732], ["N", "3a", 0, 0, 0], ["Se", "9d", 0.5, 0, 0.5], ["S", "9e", 0.5, 0, 0]], "relaxed_in": "r²SCAN+rVV10", "starting_structure": "a calculated one from the Alexandria database"}, "values": {"mean_charges_e": {"Ba": 1.38, "N": -1.88, "Se": -1.44, "S": -1.48}, "charges_of_unlike_sites_e": {"Ba1": 1.44, "Ba2": 1.36}, "mean_basin_volumes_Å3": {"Ba": 30.7, "N": 24.9, "Se": 42.9, "S": 38.2}, "electrons_outside_the_atoms_per_formula_unit": 0.37}, "ground_state": {"method": "r²SCAN+rVV10", "program": "our DFT code", "energy_above_hull_meV_per_atom": 49, "magnetic_order": "ferromagnetic", "kind_of_order_is_decided_in_this_method": false}, "notes_on_the_results": {"notes": ["The density has maxima away from the nuclei, whose 0.37 electrons per formula unit belong to no atom.", "The basins leave out 3% of the cell, where the density is under 0.001 electrons per bohr³ or belongs to no atom.", "The remaining notes are on the crystal's structure and ground state.", "The magnetic order is undecided, since a rougher run with opposed spins, which are slight within the atomic spheres, ended near or below parallel spins and wasn't followed up.", "The ground state's bands, in r²SCAN+rVV10, touch or overlap only slightly, and that functional can close a real gap."]}, "run_times": {"this_property": ["Our DFT code, r²SCAN+rVV10 single point with Bader charges (15 atoms, 6×6×6 k-mesh, spin-polarised): 61 s on 16 vCPUs (AMD EPYC)."]}}